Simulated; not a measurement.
{"series": "The ions of MCpH(CO), in the gas", "what_changes": "the central atom, M", "about": "These values are gathered from the members' own records, and the series may have further members that aren't given here. A pair of members is compared in the methods that have both. The methods disagree on it if two put it in opposite orders, each by more than any stated margin, and it's otherwise too close to tell if one is within that margin. Signs are counted likewise. A percentage is null where the mean size is within the margin. Agreement between methods doesn't show that they're right.", "quantities": [{"quantity": "the vertical ionisation energy, in eV", "methods_and_checks": ["Single points in PySCF, in a triple-zeta basis with diffuse functions (quadruple zeta for CCSD(T)), on ωB97X-D3(BJ) structures, with a shared spin–orbit shift and, unless the value is vertical, zero-point energy. A member may never have been made. The check that follows covers only the members that are marked as within it. On 24 measured vertical ionisation energies of transition metals' compounds (d⁰ and d¹⁰ halides and oxides, metallocenes and two carbonyls), ωB97M-V is off by a mean of 0.22 eV (2.3%), which passes the limit of 5% that was set beforehand, as do its trends."], "members": [{"member": "MoCpH(CO)", "ωB97M-V": 6.87, "PBE0-D3(BJ)": 6.85, "r²SCAN-D4": 6.84, "B2GP-PLYP-D3(BJ)": 6.99, "CCSD(T)": 6.97}, {"member": "FeCpH(CO)", "note": "In the reference determinant of B2GP-PLYP-D3(BJ), FeCpH(CO)⁺ at the neutral's structure is a mixture of spins (⟨S²⟩ is 4.10, against 3.75 for a pure quartet), which makes B2GP-PLYP-D3(BJ) less sure. In r²SCAN-D4, FeCpH(CO)⁺ at the neutral's structure slid away from the electronic state that it started in.", "ωB97M-V": 7.86, "PBE0-D3(BJ)": 7.73, "r²SCAN-D4": 7.86, "B2GP-PLYP-D3(BJ)": 8.12, "CCSD(T)": 7.86}, {"member": "RuCpH(CO)", "ωB97M-V": 7.68, "PBE0-D3(BJ)": 7.62, "r²SCAN-D4": 7.61, "B2GP-PLYP-D3(BJ)": 7.77, "CCSD(T)": 7.72}], "agreement": {"margin": 0.05, "all methods": {"on_each_member's_sign": {"agree": 3, "disagree": 0}, "on_each_pair's_order": {"agree": 3, "disagree": 0}}, "PBE0-D3(BJ) against ωB97M-V": {"on_each_member's_sign": {"agree": 3, "disagree": 0}, "on_each_pair's_order": {"agree": 3, "disagree": 0}, "mean_difference": -0.07, "mean_absolute_difference_as_percent_of_the_mean_size": 0.9, "mean_absolute_difference_in_changes_between_members_as_percent_of_their_mean_size": 11.1}, "r²SCAN-D4 against ωB97M-V": {"on_each_member's_sign": {"agree": 3, "disagree": 0}, "on_each_pair's_order": {"agree": 3, "disagree": 0}, "mean_difference": -0.0333, "mean_absolute_difference_as_percent_of_the_mean_size": 0.4, "mean_absolute_difference_in_changes_between_members_as_percent_of_their_mean_size": 7.1}, "B2GP-PLYP-D3(BJ) against ωB97M-V": {"on_each_member's_sign": {"agree": 3, "disagree": 0}, "on_each_pair's_order": {"agree": 3, "disagree": 0}, "mean_difference": 0.157, "mean_absolute_difference_as_percent_of_the_mean_size": 2.1, "mean_absolute_difference_in_changes_between_members_as_percent_of_their_mean_size": 17.2}, "CCSD(T) against ωB97M-V": {"on_each_member's_sign": {"agree": 3, "disagree": 0}, "on_each_pair's_order": {"agree": 3, "disagree": 0}, "mean_difference": 0.0467, "mean_absolute_difference_as_percent_of_the_mean_size": 0.6, "mean_absolute_difference_in_changes_between_members_as_percent_of_their_mean_size": 10.1}}}, {"quantity": "the adiabatic ionisation energy, in eV", "methods_and_checks": ["Single points in PySCF, in a triple-zeta basis with diffuse functions (quadruple zeta for CCSD(T)), on ωB97X-D3(BJ) structures, with a shared spin–orbit shift and, unless the value is vertical, zero-point energy. A member may never have been made. Each ion has the lowest form that any start reached. Other isomers weren't searched for, and may lie lower. The check that follows covers only the members that are marked as within it. On 23 measured adiabatic ionisation energies of transition metals' compounds (small oxides, carbonyls, Cp compounds and three monofluorides), ωB97M-V is off by a mean of 0.22 eV (2.9%), which passes the limit of 5% that was set beforehand, as do its trends."], "members": [{"member": "MoCpH(CO)", "ωB97M-V": 6.66, "PBE0-D3(BJ)": 6.68, "r²SCAN-D4": 6.72, "B2GP-PLYP-D3(BJ)": 6.8, "CCSD(T)": 6.77}, {"member": "FeCpH(CO)", "note": "FeCpH(CO)⁺ has 1 stretched or broken Fe–H bond (2.53 Å) and 1 new C–H contact at a bonding distance (1.11 Å). So this value isn't comparable with an intact ion's. ωB97M-V is 0.36 eV from CCSD(T) for this value, so the main value is unsure.", "ωB97M-V": 6.9, "PBE0-D3(BJ)": 6.87, "r²SCAN-D4": 7.35, "B2GP-PLYP-D3(BJ)": 6.91, "CCSD(T)": 7.26}, {"member": "RuCpH(CO)", "ωB97M-V": 7.24, "PBE0-D3(BJ)": 7.23, "r²SCAN-D4": 7.27, "B2GP-PLYP-D3(BJ)": 7.35, "CCSD(T)": 7.33}], "agreement": {"margin": 0.05, "all methods": {"on_each_member's_sign": {"agree": 3, "disagree": 0}, "on_each_pair's_order": {"agree": 2, "disagree": 1}}, "PBE0-D3(BJ) against ωB97M-V": {"on_each_member's_sign": {"agree": 3, "disagree": 0}, "on_each_pair's_order": {"agree": 3, "disagree": 0}, "mean_difference": -0.00667, "mean_absolute_difference_as_percent_of_the_mean_size": 0.3, "mean_absolute_difference_in_changes_between_members_as_percent_of_their_mean_size": 8.6}, "r²SCAN-D4 against ωB97M-V": {"on_each_member's_sign": {"agree": 3, "disagree": 0}, "on_each_pair's_order": {"agree": 2, "disagree": 1}, "mean_difference": 0.18, "mean_absolute_difference_as_percent_of_the_mean_size": 2.6, "mean_absolute_difference_in_changes_between_members_as_percent_of_their_mean_size": 72.4}, "B2GP-PLYP-D3(BJ) against ωB97M-V": {"on_each_member's_sign": {"agree": 3, "disagree": 0}, "on_each_pair's_order": {"agree": 3, "disagree": 0}, "mean_difference": 0.0867, "mean_absolute_difference_as_percent_of_the_mean_size": 1.2, "mean_absolute_difference_in_changes_between_members_as_percent_of_their_mean_size": 22.4}, "CCSD(T) against ωB97M-V": {"on_each_member's_sign": {"agree": 3, "disagree": 0}, "on_each_pair's_order": {"agree": 3, "disagree": 0}, "mean_difference": 0.187, "mean_absolute_difference_as_percent_of_the_mean_size": 2.7, "mean_absolute_difference_in_changes_between_members_as_percent_of_their_mean_size": 46.6}}}, {"quantity": "the adiabatic electron affinity, in eV", "methods_and_checks": ["Single points in PySCF, in a triple-zeta basis with diffuse functions (quadruple zeta for CCSD(T)), on ωB97X-D3(BJ) structures, with a shared spin–orbit shift and, unless the value is vertical, zero-point energy. A member may never have been made. Each ion has the lowest form that any start reached. Other isomers weren't searched for, and may lie lower. The check that follows covers only the members that are marked as within it. On 36 measured adiabatic electron affinities of transition metals' compounds (mostly oxides and carbonyls, with only two halides), ωB97M-V is off by a mean of 0.20 eV (9.8%), which passes the limit of 12% that was set beforehand, as do its trends."], "members": [{"member": "MoCpH(CO)", "note": "The quartet of MoCpH(CO)⁻ lies too close to its doublet to be sure of its spin. ", "ωB97M-V": 1.27, "PBE0-D3(BJ)": 1.35, "r²SCAN-D4": 1.42, "B2GP-PLYP-D3(BJ)": 1.38, "CCSD(T)": 1.39}, {"member": "FeCpH(CO)", "note": "In the reference determinant of CCSD(T), FeCpH(CO)⁻ is a mixture of spins (⟨S²⟩ is 1.19, against 0.75 for a pure doublet), which makes CCSD(T) and B2GP-PLYP-D3(BJ) less sure.", "ωB97M-V": 0.99, "PBE0-D3(BJ)": 1.0, "r²SCAN-D4": 1.34, "B2GP-PLYP-D3(BJ)": 1.61, "CCSD(T)": 1.27}, {"member": "RuCpH(CO)", "ωB97M-V": 1.4, "PBE0-D3(BJ)": 1.46, "r²SCAN-D4": 1.57, "B2GP-PLYP-D3(BJ)": 1.54, "CCSD(T)": 1.52}], "agreement": {"margin": 0.05, "all methods": {"on_each_member's_sign": {"agree": 3, "disagree": 0}, "on_each_pair's_order": {"agree": 1, "disagree": 2}}, "PBE0-D3(BJ) against ωB97M-V": {"on_each_member's_sign": {"agree": 3, "disagree": 0}, "on_each_pair's_order": {"agree": 3, "disagree": 0}, "mean_difference": 0.05, "mean_absolute_difference_as_percent_of_the_mean_size": 4.1, "mean_absolute_difference_in_changes_between_members_as_percent_of_their_mean_size": 17.1}, "r²SCAN-D4 against ωB97M-V": {"on_each_member's_sign": {"agree": 3, "disagree": 0}, "on_each_pair's_order": {"agree": 3, "disagree": 0}, "mean_difference": 0.223, "mean_absolute_difference_as_percent_of_the_mean_size": 18.3, "mean_absolute_difference_in_changes_between_members_as_percent_of_their_mean_size": 48.8}, "B2GP-PLYP-D3(BJ) against ωB97M-V": {"on_each_member's_sign": {"agree": 3, "disagree": 0}, "on_each_pair's_order": {"agree": 1, "disagree": 2}, "mean_difference": 0.29, "mean_absolute_difference_as_percent_of_the_mean_size": 23.8, "mean_absolute_difference_in_changes_between_members_as_percent_of_their_mean_size": 124.4}, "CCSD(T) against ωB97M-V": {"on_each_member's_sign": {"agree": 3, "disagree": 0}, "on_each_pair's_order": {"agree": 3, "disagree": 0}, "mean_difference": 0.173, "mean_absolute_difference_as_percent_of_the_mean_size": 14.2, "mean_absolute_difference_in_changes_between_members_as_percent_of_their_mean_size": 39.0}}}, {"quantity": "the peak of the total cross section for ionisation by electrons, in Å²", "methods_and_checks": ["The binary-encounter-Bethe (BEB) model, on PySCF's Hartree–Fock orbitals with its threshold moved to DFT's ionisation energy, or on G₀W₀'s levels from ωB97X-D3(BJ). Both have core potentials beyond Ne. On 1 measured peak cross section of a transition metal's compound, BEB on Hartree–Fock's levels is off by 0.30 Å² (2.0%), but that is too few to judge."], "members": [{"member": "MoCpH(CO)", "BEB on Hartree–Fock's levels": 19.9, "BEB on G₀W₀'s levels": 22.9}, {"member": "FeCpH(CO)", "BEB on Hartree–Fock's levels": 16.5, "BEB on G₀W₀'s levels": 19.0}, {"member": "RuCpH(CO)", "BEB on Hartree–Fock's levels": 18.8, "BEB on G₀W₀'s levels": 22.1}], "agreement": {"BEB on G₀W₀'s levels against BEB on Hartree–Fock's levels": {"on_each_member's_sign": {"agree": 3, "disagree": 0}, "on_each_pair's_order": {"agree": 3, "disagree": 0}, "mean_difference": 2.93, "mean_absolute_difference_as_percent_of_the_mean_size": 15.9, "mean_absolute_difference_in_changes_between_members_as_percent_of_their_mean_size": 23.5}}}, {"quantity": "the mean static electronic polarisability, in Å³", "methods_and_checks": ["ωB97M-V without its VV10 term, in PySCF, with all electrons in x2c-TZVPPall and diffuse functions. The polarisability is the electronic part alone, from the dipole in small static fields. The check that follows covers only the members that are marked as within it. On 16 measured polarisabilities (of hydrides, halides, three metallocenes and OsO4), ωB97M-V is off by a mean of 0.31 Å³ (3.6%), which passes the limit of 6% that was set beforehand, as do its trends."], "members": [{"member": "MoCpH(CO)", "ωB97M-V": 16.2}, {"member": "FeCpH(CO)", "ωB97M-V": 14.6}, {"member": "RuCpH(CO)", "ωB97M-V": 15.3}]}]}